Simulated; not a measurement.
{"formula": "CoPd2F9", "space_group": "C2", "property": "lattice thermal conductivity", "of": {"temperature_K": 300}, "method": {"name": "harmonic phonons by finite displacements in r²SCAN+U", "program": "Our DFT code for the forces and phonopy 4.13 for the interpolation, with our own scripts for the force constants and sums", "known_error": "In our tests of r²SCAN, 11 of 136 crystals with a measured structure had an imaginary mode, and in 7 crystals whose lowest mode was at 20i to 73i cm⁻¹, VASP's lay within 9 cm⁻¹ of it."}, "notes": ["The remaining notes are on the crystal's structure and ground state.", "r²SCAN+U can choose the wrong magnetic order, or give one to a crystal that really has none.", "With a U, an order of the d orbitals can distort a crystal far more than it really does."], "caution": "Some of these results are doubtful; see the notes after them.", "structure": {"cell": {"a": 8.57, "b": 4.865, "c": 7.201, "beta": 90.03}, "sites": [["Co", "2a", 0, 0, 0], ["Pd", "4c", 0.1722, 0.5047, 0.3358], ["F", "2b", 0, 0.6448, 0.5], ["F", "4c", 0.0253, 0.3266, 0.1736], ["F", "4c", 0.1543, 0.8574, 0.8208], ["F", "4c", 0.1619, 0.823, 0.1774], ["F", "4c", 0.171, 0.1743, 0.4986]], "relaxed_in": "r²SCAN+U (U = 2.3 eV on Co)", "starting_structure": "a calculated one, made by putting other elements into a structure from the Materials Project or the Crystallography Open Database and relaxing it with the learned potential PET-OMat"}, "values": {"conductivity_W_per_m_K": null}, "ground_state": {"method": "r²SCAN+U", "program": "our DFT code", "energy_above_hull_meV_per_atom": 67, "magnetic_order": "ferrimagnetic"}, "notes_on_the_results": {"notes": ["No conductivity was calculated, since the Boltzmann equation needs every phonon to be real.", "With so small a gap the electrons are smeared by 0.15 eV, as a metal's are, which can put some of them across it.", "There are imaginary modes at 3 of the 6 wavevectors that were calculated. The lowest calculated mode is 130i cm⁻¹ at Γ. It has 94% of its kinetic energy on F. F moves furthest. So the crystal would distort at 0 K, unless zero-point motion prevents it. Heat can make such a structure stable, which harmonic phonons can't show.", "Its d or f orbitals are ordered, and how its modes split depends on which of their states the search found.", "The remaining notes are on the crystal's structure and ground state.", "The crystal's relaxation began in space group P321 with 12 atoms in the primitive cell, and didn't keep that symmetry.", "The gap depends on the magnetic order: on the k-points of the final runs in r²SCAN+U, an order with opposed spins at +5.0 meV per Co has a gap about 0.4 eV wider than the given order's.", "The crystal has moments on Pd, which has no U, and in our tests on such compounds so narrow a gap in r²SCAN+U was typically a seventh of HSE06's."]}, "run_times": {"this_property": ["Our DFT code, r²SCAN+U single point, 166 runs (spin-polarised): from 39 s (12 atoms, 480 k-points) to 4.0 min (24 atoms, 240 k-points) on 16 vCPUs (AMD EPYC), summing to 6.4 h.", "phonopy, phonon spectrum and thermal properties from given force constants (12 atoms): 3 s on 4 vCPUs (AMD EPYC).", "phonopy, phonon density of states from given force constants (12 atoms): 2 s on 4 vCPUs (AMD EPYC).", "Together these used 102 vCPU-hours."]}}